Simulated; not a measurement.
{"formula": "Ba2Au3ZnSn4", "space_group": "P-4m2", "property": "optical response and colour of a metal", "method": {"name": "r²SCAN", "program": "dft", "known_error": "In our tests on 21 metals, its reflectance near 633 nm missed the measured one by 4 percentage points in the median, but by 19 to 28 in copper, TiN and AuAl₂, and in an earlier test by 38 in VN."}, "notes": ["The spectrum is that of independent particles, without local fields or spin–orbit coupling. The free electrons' damping isn't calculated, but taken as 0.1 eV. The transitions between bands are smeared by 0.1 eV, and their lifetimes, which would smooth peaks and dips, are left out.", "A reflectance is a flat surface's at normal incidence, and the colour is that of its mirror reflection in daylight. They and ε are means over polarisations. The film is free-standing and has that mean ε, and the sunlight is AM1.5G. The sphere is far smaller than the wavelength, and a value for a range is a mean over photon energy. The dip is the lowest clear local minimum from 390 to 750 nm, and its place is only rough.", "r²SCAN puts the filled d bands of Au too high, so any transitions from them begin too low, in a true metal by some tenths of an eV.", "The lowest plasmon is taken as the first energy at which ε₁ rises through zero with an ε₂ under 2, or under 5 if that zero is sharp. The strongest peak of energy loss can lie far higher. Over 8 eV ε₁ often grazes zero, so the plasmon can be many eV wide, and another zero could have counted. Its energy hasn't been tested against measurement."], "structure": {"cell": {"a": 4.785, "c": 11.397}, "sites": [["Ba", "2g", 0, 0.5, 0.2428], ["Au", "1a", 0, 0, 0], ["Au", "2g", 0, 0.5, 0.6323], ["Zn", "1b", 0.5, 0.5, 0], ["Sn", "1c", 0.5, 0.5, 0.5], ["Sn", "1d", 0, 0, 0.5], ["Sn", "2g", 0, 0.5, 0.8736]], "relaxed_in": "r²SCAN", "starting_structure": "a calculated one from the Alexandria database"}, "values": {"unscreened_plasma_energy_of_free_electrons_eV": 4.75, "least_unscreened_plasma_energy_over_polarisations_eV": 3.21, "polarisation_of_plasmon_and_onset": "across c", "lowest_plasmon_eV": 11.15, "interband_onset_eV": null, "reflectance_percent": {"450 nm": 51, "550 nm": 50, "633 nm": 52, "650 nm": 52}, "permittivity_at_633_nm": {"ε1": -1.9, "ε2": 15}, "dip_in_reflectance": {"wavelength_nm": 520, "reflectance_percent": 49}, "interband_ε2": {"0.5 eV": 53, "0.75 eV": 25, "1 eV": 19, "1.25 eV": 18, "1.5 eV": 16, "2 eV": 14, "3 eV": 13, "5 eV": 6.1}, "plasmonic_quality_−ε1/ε2_at_633_nm": 0.13, "colour_CIELAB": {"L*": 76, "a*": 2, "b*": -1, "C*": 2}, "sunlight_absorbed_by_an_opaque_piece_percent": 41, "daylight_through_a_10_nm_film_percent": 30, "width_of_hyperbolic_range_eV": 0.0, "absorption_of_a_small_sphere_in_water_um2_per_um3": {"400 to 700 nm": 18, "700 to 1350 nm": 7.5}, "mean_interband_ε2_from_800_to_2500_nm": 23}, "ground_state": {"method": "r²SCAN", "program": "dft", "energy_above_hull_meV_per_atom": 0, "magnetic_order": "none"}, "notes_on_the_results": {"notes": ["The free electrons' plasma energy is 4.75 eV (5.4 across c and 3.2 along c). The plasmon is given for light polarised across c, where the crystal conducts best. With the transitions between bands, the lowest plasmon lies at 11.15 eV, where that polarisation's ε₁ rises through zero and ε₂, with the free electrons' part, is 0.90.", "For light polarised across c, the ε₂ of the transitions between bands is already over 1 at 0.3 eV, the lowest energy that is looked at, so no onset is given. A clear window, in which it stays under 1 just above the plasmon, is looked for only where the plasmon lies under 5 eV.", "At 633 nm, by axis, ε is −5.4 + 17i across c and 5.1 + 11i along c. Depending on the polarisation, it reflects 58% across c and 39% along c, a contrast of 19 points.", "The absorption of a small sphere of it in water has no strong, clear peak between 0.5 and 5 eV, but rises to 83 μm² per μm³ by 5 eV. The sphere's plasmon needs ε₁ near −3.5 and a small ε₂.", "From 1.72 eV to 2.89 eV, ε₁ is negative for one polarisation and positive for another, and that is the widest of several such stretches. But to count as hyperbolic it has to be larger in size than ε₂ in both, and no such range is 0.05 eV wide. Within that stretch it comes nearest at 2.04 eV, where ε is −5.1 + 15i across c and 5.8 + 13i along c."]}, "run_times": {"this_property": ["r²SCAN single point with independent-particle optics (10 atoms, 256 k-points, 128-point k-mesh for the optics, 156 bands, k·p interpolation between the k-points): 91 s on 4 vCPUs (AMD EPYC)."]}}